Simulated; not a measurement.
{"formula": "C4H14Li2O12P4", "space_group": "C2/c", "property": "orbital make-up of the electronic states", "method": {"name": "r²SCAN+rVV10, with Löwdin's projections of the states", "program": "our DFT code", "known_error": "In our tests on 61 crystals, our DFT code and VASP agreed within 0.05 eV on a centre and 1 point on a share nine times in ten, but another choice of orbitals often changes a share by 10 to 60% of itself, and typically moves a centre by 0.1 eV, or by 0.3 for an early metal's d and 0.7 for a metal's p."}, "notes": ["Our DFT code projects the states on free atoms' orbitals, made orthogonal by Löwdin's method, and our own script averages over energy, so counts and shares are approximate.", "A shell's centre is the mean energy of the middle 80% of its filled states, over all its element's atoms, and its marks are the means around their 10% and 90% points. Its count includes its share of the bonds, so a formally empty shell has one too.", "What a shell has below the lowest energy that is counted, as in the 2s bands of N, O and F, is left out, so its count can be short.", "Energies are from the valence-band top, and states are counted down to −12 eV. A shell may have gaps between its marks, so its centre is a mean and needn't be a level. Weight in a distant band can pull a mark far out, and the centre too.", "The shares of the highest filled and the lowest empty state are means over any states that are degenerate with them. Those within 0.3 eV can differ, since a flatter band nearby can outweigh that state.", "The remaining notes are on the crystal's structure and ground state.", "Another structure of this formula may hold other molecules, as an isomer does, and then isn't a form of the same compound.", "The gap in r²SCAN+rVV10 is typically 20 to 30% too narrow, by our tests."], "caution": "Some of these results are doubtful; see the notes after them.", "structure": {"cell": {"a": 16.465, "b": 8.95, "c": 4.763, "beta": 107.18}, "sites": [["Li", "4e", 0, 0.0046, 0.25], ["H", "4e", 0, 0.6451, 0.25], ["H", "8f", 0.1134, 0.3475, 0.4699], ["H", "8f", 0.2017, 0.132, 0.7775], ["H", "8f", 0.246, 0.1013, 0.1584], ["C", "8f", 0.2186, 0.1862, 0.9927], ["P", "8f", 0.1207, 0.2448, 0.0499], ["O", "8f", 0.0664, 0.113, 0.0712], ["O", "8f", 0.076, 0.3512, 0.7956], ["O", "8f", 0.1517, 0.3341, 0.3478]], "relaxed_in": "r²SCAN+rVV10", "starting_structure": "a measured one from the Crystallography Open Database"}, "values": {"filled_shells": {"H 1s": {"electrons_per_atom": 0.6, "centre_eV": -5.17, "lower_mark_eV": -9.5, "upper_mark_eV": -1.9}, "C 2p": {"electrons_per_atom": 3.4, "centre_eV": -3.71, "lower_mark_eV": -7.3, "upper_mark_eV": -1.2}, "P 3p": {"electrons_per_atom": 1.3, "centre_eV": -5.0, "lower_mark_eV": -9.2, "upper_mark_eV": -2.2}, "O 2p": {"electrons_per_atom": 5.0, "centre_eV": -2.71, "lower_mark_eV": -7.0, "upper_mark_eV": -0.4}}, "shares_within_0.3_eV_of_the_valence_band_top_percent": {"O 2p": 83, "C 2p": 11, "P 3p": 1, "H 1s": 1, "the rest": 3}, "shares_within_0.3_eV_of_the_conduction_band_bottom_percent": {"H 1s": 30, "P 3p": 6, "O 2p": 6, "C 2p": 3, "the rest": 56}, "shares_of_the_highest_filled_state_percent": {"O 2p": 85, "C 2p": 10, "H 1s": 1, "P 3p": 1, "the rest": 3}, "shares_of_the_lowest_empty_state_percent": {"H 1s": 30, "P 3p": 6, "O 2p": 5, "C 2p": 3, "the rest": 56}}, "ground_state": {"method": "r²SCAN+rVV10", "program": "our DFT code", "energy_above_hull_meV_per_atom": 44, "magnetic_order": "none"}, "notes_on_the_results": {"notes": ["The rest of the states lies in shells that aren't named, such as most elements' outer s, or in no orbital, as between the atoms. At the conduction-band bottom it is so large that the named shells are a poor description. Most metals' empty p shells aren't projected on, so their neighbours' counts and shares take in part of that weight.", "The remaining notes are on the crystal's structure and ground state.", "The crystal's relaxation moved far from the starting structure.", "Its cell's c ends 12% shorter than in the measured structure from which it began, which is beyond the usual error.", "Another structure of this formula, in space group C2/c too but with its atoms arranged differently, lies 16 meV per atom below the crystal."]}, "run_times": {"this_property": ["Our DFT code, r²SCAN+rVV10 single point with density of states (36 atoms, 96 k-points, 588-point k-mesh for the density of states): 41 s on 16 vCPUs (AMD EPYC)."]}}